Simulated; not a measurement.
{"formula": "PbSnTe2", "space_group": "P4/mmm", "property": "a calculation that gave no result", "of": {"calculation": "a search for hops in a learned potential", "settings": {"ion": "Sn", "by": "vacancy"}}, "method": {"name": "a search for hops in a learned potential, for the crystal as relaxed in r²SCAN+rVV10", "program": "UPET 0.3.1, and the DFT code"}, "notes": ["The remaining notes are on the crystal's structure and ground state.", "Without spin–orbit coupling, the gap in r²SCAN+rVV10 of a compound of Pb, Bi or Po can be far wider than the real one, as it is in PbTe and Bi₂Te₃.", "With spin–orbit coupling a gap in r²SCAN+rVV10 is usually too narrow, so it needn't be nearer the real one than the gap without."], "structure": {"cell": {"a": 4.537, "c": 6.414}, "sites": [["Pb", "1a", 0, 0, 0], ["Sn", "1d", 0.5, 0.5, 0.5], ["Te", "1b", 0, 0, 0.5], ["Te", "1c", 0.5, 0.5, 0]], "relaxed_in": "r²SCAN+rVV10", "starting_structure": "an ordered model of a disordered alloy, made by putting other elements into a structure from the Materials Project or the Crystallography Open Database and relaxing it with the learned potential PET-OMat"}, "ground_state": {"method": "r²SCAN+rVV10", "program": "dft", "energy_above_hull_meV_per_atom": 8, "magnetic_order": "none"}, "notes_on_the_results": {"notes": ["No barrier is given for Sn by vacancies in all three directions, since the search in the learned potential failed to reach the saddle of a hop that may decide the barrier, and a second search, in PET-OMat, gave no sound path either. So DFT had no sound path to calculate. The search ran in the learned potential PET-MAD, in a supercell of 64 atoms that repeats every 12.8 Å, with the crystal's lattice held. The vacancy and its saddles were then relaxed again in a cell of 320 atoms (24.0 Å), whose energies are given. The potential has no notion of charge. In PET-MAD the perfect supercell is slightly unstable: relaxed from small random shifts, its atoms end up to 0.08 Å from their sites, and its energy falls by 0.5 meV per atom, or 0.03 eV in all. The hops are those of the distorted supercell, with one of each kind standing for the rest. Energies are counted from the vacancy's lowest form. The lowest hop is one of 4.54 Å along a, with its saddle at 1.27 eV. Of 5 candidate hops, 1 was followed to a saddle. Halfway along, and roughly relaxed by the potential in the smaller cell, one hop whose saddle wasn't reached lies at 2.07 eV. The search broke down there, so that is no result. Its band had its highest image at 3.69 eV when given up, which is no result either. The search was then repeated with PET-OMat as the potential. As the potential relaxes them, without DFT, the hops that it followed to a saddle cross the crystal in all three directions at 2.58 eV, which is at best an upper limit. That figure doesn't count as a value. Halfway along, and roughly relaxed by the potential in the smaller cell, one hop whose saddle wasn't reached lies at 1.71 eV. The search broke down there, so that is no result. Its band had its highest image at 4.45 eV when given up, which is no result either. Every barrier, place, length and energy here, but the perfect crystal's, comes from structures that the learned potential relaxed and DFT didn't. Fixed settings of the search for hops, unless a run says otherwise: BFGS relaxes the defect's forms to 0.015 eV/Å or for 150 steps, whichever comes first. Each hop is first relaxed halfway along, in up to 5 of the roomiest ways past the atoms in between. Only hops that may bear on a barrier, and a few more, get a band, by one of those ways. Another way gets one only if its middle lies below that band's top, so a lower way can be missed. A band starts with 5 to 9 images between its ends, and has springs of 1 eV/Å² and the improved tangent. FIRE moves it to 0.3 eV/Å or for 25 steps, and then, with its top image climbing and looser limits for the others, to 0.04 eV/Å or for 80 steps. A band that passes a resting place is split there. A top image that hasn't settled is then moved on its own, by BFGS. A hop is given up if its ends relax to other places, if over 0.12 eV/Å is left on its top image, or if an atom jumps over 2.2 Å between images. In a larger cell BFGS relaxes each form and saddle to 0.01 eV/Å or for 110 steps, with a saddle kept from moving along its band. Any band still running 120 minutes into the search is stopped, and so is any relaxation at 180 minutes. In the supercell the potential has 1.30 eV for the saddle that limits its own easiest path, and on the same structures, with no atom moved, a second potential, PET-OMat, has 1.11 eV."]}, "run_times": {"this_calculation": ["The learned potential PET-MAD, relaxations and nudged elastic bands for a vacancy's hops, then single points of the smaller cell in PET-OMat (63 atoms, at least 1 path, minima and saddles relaxed again with 319 atoms): 3.4 min on 16 vCPUs (Intel Xeon).", "The learned potential PET-OMat, relaxations and nudged elastic bands for a vacancy's hops, then single points of the smaller cell in PET-MAD (63 atoms, at least 2 paths, minima and saddles relaxed again with 319 atoms): 5.5 min on 16 vCPUs (Intel Xeon).", "Together these used 2.4 vCPU-hours."]}}